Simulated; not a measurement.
{"formula": "TaPt3", "space_group": "P6_3/mmc", "property": "orbital make-up of the electronic states", "method": {"name": "r²SCAN, with Löwdin's projections of the states", "program": "our DFT code", "known_error": "In our tests on 61 crystals, our DFT code and VASP agreed within 0.05 eV on a centre and 1 point on a share nine times in ten, but another choice of orbitals often changes a share by 10 to 60% of itself, and typically moves a centre by 0.1 eV, or by 0.3 for an early metal's d and 0.7 for a metal's p."}, "notes": ["Our DFT code projects the states on free atoms' orbitals, made orthogonal by Löwdin's method, and our own script averages over energy, so counts and shares are approximate.", "A shell's centre is the mean energy of the middle 80% of its filled states, over all its element's atoms, and its marks are the means around their 10% and 90% points. Its count includes its share of the bonds, so a formally empty shell has one too.", "Energies are from the Fermi level, and states are counted down to −12 eV, or −17 for Ta 5d. A shell may have gaps between its marks, so its centre is a mean and needn't be a level. Weight in a distant band can pull a mark far out, and the centre too.", "Densities of states are of both spins, and are converged to about 5%, except beside narrow peaks and in dips. Those at the Fermi level are averaged over about 0.1 eV, so beside a steep edge they take in its tail.", "The rest of the states lies in shells that aren't named, such as most elements' outer s, or in no orbital, as between the atoms. Most metals' empty p shells aren't projected on, so their neighbours' counts and shares take in part of that weight.", "These states are calculated without spin–orbit coupling, which would split Pt 5d and Ta 5d."], "values": {"filled_shells": {"Ta 5d": {"electrons_per_atom": 3.8, "centre_eV": -3.89, "lower_mark_eV": -6.9, "upper_mark_eV": -0.8}, "Pt 5d": {"electrons_per_atom": 8.9, "centre_eV": -4.04, "lower_mark_eV": -6.5, "upper_mark_eV": -1.4}}, "states_at_the_fermi_level_per_eV_per_atom": 0.45, "mean_states_per_eV_per_atom_in_ranges_from_the_fermi_level": {"−1.5 to 0 eV": 0.64, "−0.3 to 0 eV": 0.56, "0 to 0.3 eV": 0.38, "0 to 1.5 eV": 0.63}, "shares_at_the_fermi_level_percent": {"Ta 5d": 42, "Pt 5d": 40, "the rest": 18}, "states_at_the_fermi_level_per_eV_per_atom_of_its_element": {"Ta 5d": 0.76, "Pt 5d": 0.24}}, "structure": {"cell": {"a": 5.562, "c": 4.658}, "sites": [["Ta", "2c", "1/3", "2/3", 0.25], ["Pt", "6h", 0.8312, 0.6624, 0.25]], "relaxed_in": "r²SCAN", "starting_structure": "a calculated one from the Alexandria database"}, "ground_state": {"method": "r²SCAN", "program": "our DFT code", "energy_above_hull_meV_per_atom": 27, "magnetic_order": "none"}, "notes_on_the_results": {"notes": ["Within 1.5 eV of the Fermi level the density of states, per eV and atom and averaged over about 0.1 eV, is highest (1.27) at +1.35 eV. Within 1.5 eV of the Fermi level it is lowest (0.20) at +0.45 eV.", "The remaining notes are on the crystal's structure and ground state.", "The crystal lies 27 meV per atom above another structure of this formula, a measured one (COD 1523695) in space group P2_1/m."]}, "run_times": {"this_property": ["Our DFT code, r²SCAN single point with density of states (8 atoms, 8×8×8 k-mesh, 14×14×14 k-mesh for the density of states): 27 s on 4 vCPUs (AMD EPYC)."]}}